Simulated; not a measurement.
{"material": "amorphous Sb₄₀S₃₆Te₂₄", "nominal_atomic_percent": {"S": 36.0, "Sb": 40.0, "Te": 24.0}, "how_its_cells_were_made": "A learned potential (a NEP) cooled 6 melts of about 100 atoms (starting temperature 1200 K) at 0.7 to 2.1 K/ps, under 0.3 GPa, and another, PET-MAD, annealed them. VASP, in r²SCAN+rVV10 without spin, then relaxed each glass's atoms and volume at 0 K. The melts were cooled under a load, which was chosen to bring six trial glasses near their measured densities. So fast a quench leaves more disorder than a real glass has, and the composition may really crystallise or unmix.", "cell": "Number 2 of 6. One cell's values scatter about the glass's.", "atoms_in_the_cell": {"S": 36, "Sb": 40, "Te": 24}, "structure": {"method": "A learned potential's quench, last relaxed in r²SCAN+rVV10 by our DFT code.", "cubic_cell_side_angstrom": 14.644, "positions_angstrom": {"S": [[7.76, 1.06, 0.41], [6.02, 2.08, 12.1], [7.27, 3.74, 3.04], [4.92, 10.01, 11.75], [5.85, 0.43, 7.35], [7.41, 11.19, 3.61], [3.69, 4.84, 10.87], [1.29, 5.75, 13.77], [2.0, 9.21, 3.52], [6.72, 11.96, 8.95], [4.35, 14.59, 14.18], [7.19, 9.35, 6.72], [4.32, 6.56, 3.06], [12.0, 13.98, 4.01], [2.58, 7.13, 6.37], [13.65, 6.58, 2.21], [1.69, 2.21, 3.59], [1.91, 9.52, 13.1], [6.38, 3.47, 9.07], [0.77, 0.12, 8.71], [13.95, 0.38, 1.47], [2.97, 2.47, 8.65], [10.46, 6.72, 7.11], [1.43, 10.43, 9.04], [11.86, 8.36, 9.77], [0.56, 2.81, 11.39], [10.21, 9.34, 5.09], [9.4, 12.43, 6.61], [10.03, 6.01, 3.05], [1.2, 14.01, 12.49], [3.89, 13.68, 10.47], [12.93, 3.96, 14.38], [7.21, 5.78, 6.29], [6.91, 12.78, 12.52], [1.62, 12.01, 1.02], [1.61, 2.28, 14.48]], "Sb": [[0.22, 4.65, 1.09], [9.79, 12.12, 4.2], [0.58, 10.44, 6.68], [6.15, 4.47, 11.37], [7.32, 6.61, 0.68], [14.16, 12.93, 9.81], [4.3, 4.51, 8.18], [8.83, 5.17, 8.14], [7.11, 13.68, 1.72], [0.77, 6.52, 4.78], [1.75, 0.59, 1.73], [14.35, 1.24, 13.22], [9.17, 13.86, 12.57], [7.28, 3.45, 5.49], [7.36, 10.77, 11.14], [3.3, 7.71, 1.15], [3.52, 1.14, 6.65], [13.93, 2.68, 4.0], [9.97, 6.53, 12.07], [9.68, 3.61, 2.54], [3.96, 8.35, 4.77], [3.66, 11.24, 13.51], [13.65, 12.8, 2.53], [6.3, 13.1, 5.6], [7.87, 8.88, 4.42], [5.6, 2.06, 14.53], [13.98, 9.06, 10.82], [13.33, 0.39, 5.8], [9.48, 10.06, 7.36], [11.46, 6.78, 1.16], [13.97, 5.19, 12.33], [10.91, 10.41, 13.91], [12.41, 6.3, 8.53], [6.18, 14.2, 9.86], [3.95, 10.82, 9.0], [0.21, 9.87, 0.26], [3.43, 7.35, 11.15], [13.98, 2.08, 9.31], [3.01, 11.55, 3.03], [3.18, 0.81, 12.12]], "Te": [[9.99, 12.89, 0.48], [10.96, 1.58, 6.86], [4.39, 3.52, 5.34], [8.24, 8.63, 13.6], [8.56, 0.06, 3.92], [4.87, 5.99, 14.1], [10.68, 3.8, 5.24], [13.39, 11.81, 13.5], [8.73, 4.6, 13.87], [13.52, 8.22, 6.03], [0.06, 4.2, 6.25], [10.3, 11.91, 10.94], [7.98, 7.06, 10.12], [13.06, 7.97, 13.26], [0.85, 6.76, 9.96], [12.11, 0.23, 10.36], [4.77, 14.37, 3.5], [11.23, 4.31, 10.41], [11.39, 9.49, 1.96], [4.84, 8.1, 8.77], [0.99, 13.05, 4.51], [12.87, 11.8, 7.49], [5.1, 9.96, 1.04], [3.83, 11.68, 6.26]]}}, "density": {"method": "The volume that VASP's r²SCAN+rVV10 gave after the learned potential's quench.", "known_error": "It was about 4% under the measured density in 32 chalcogenide glasses and films.", "g_per_cm3": 4.81}, "thermal_conductivity": {"method": "Calculated by the harmonic theory of Allen and Feldman, in r²SCAN+rVV10 without spin, by our plane-wave PAW DFT code. That relaxed the cell's atoms again at its volume, to 0.003 eV/Å, and found its force constants by perturbation theory, at 300 eV and Γ. They were interpolated to 4×4×4 wavevectors, with the long-ranged forces of the Born charges. A mode's diffusivity sums its couplings to the others by the heat flux, and we gave that sum's delta function a Gaussian's standard deviation of 0.38 meV, which is four spacings of the lower half of the modes. The modes have Bose–Einstein statistics, and the structure is frozen at every temperature. Anharmonicity, the long free paths of sound waves, any electrons' heat and a film's interfaces are left out.", "known_error": "It usually reads low, and it failed its check on changes. For about 35 chalcogenide glasses and films at room temperature, it gave a median of about 0.75 of the measured value, and 0.6 to 1.15 for eight in ten. Most bulk selenides read about 0.7, as did Ge₂Sb₂Te₅, the best-measured film, while one laboratory's films and two Te-rich glasses mostly read high. It followed the changes among bulk Ge–Ga–Se glasses, but among like tellurides it did worse than assuming none. Other temperatures are unchecked, and many such glasses soften or crystallise below 600 K.", "at_300_k_w_per_m_k": 0.165, "along_x_y_and_z_at_300_k_w_per_m_k": [0.163, 0.158, 0.174], "by_temperature_w_per_m_k": {"100 K": 0.143, "150 K": 0.155, "200 K": 0.16, "250 K": 0.163, "300 K": 0.165, "400 K": 0.167, "500 K": 0.167, "600 K": 0.168}}, "dielectric_response": {"method": "Perturbation theory in r²SCAN+rVV10 by our DFT code, on one shifted k-point, with the ions' part from the harmonic modes at Γ. One soft mode can dominate that part in a cell.", "known_error": "These weren't checked against measurements, and defect levels in a quenched cell's gap can inflate them. In 99 chalcogenide cells the electronic constant was a median 6% above that of a method in VASP, and the static one 9%. In this cell, the program warned that the k-points may be too few for this response.", "electronic_dielectric_constant": 11.5, "static_dielectric_constant": 30.5, "mean_born_charges_e": {"S": -2.37, "Sb": 3.36, "Te": -2.05}}, "notes_on_the_results": {"remarks": ["1 of the 6 melts showed Bragg peaks at first, and ended amorphous only when cooled again, faster."]}, "run_times": ["r²SCAN+rVV10 relaxation, perturbation theory with a field and Allen–Feldman sums in our DFT code (100 atoms): 1,011 s on 16 vCPUs (AMD EPYC)."]}